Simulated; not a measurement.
{"formula": "Ba3MgNp2O9", "space_group": "C2", "property": "Bader charges", "method": {"name": "r²SCAN+U (U = 1 eV on Np), with Bader's analysis of the density", "program": "our DFT code", "known_error": "In our tests on over 100 crystals, our DFT code's and VASP's mean charges of an element differed by 0.01 e in the median, and by about 0.3 e at most, in perchlorates, where our DFT code's match a calculation with all the electrons."}, "notes": ["Sites are numbered by element in the order of the structure's list, and are given only where an element's atoms differ by 0.05 e or more.", "A Bader charge is not an oxidation state: in a salt it's usually smaller, and in an alloy it also counts how the atoms share the space.", "Our own script averages the atoms' charges, and gives any maximum of the density on a bond between two like atoms of a non-metal or metalloid to those atoms.", "The values leave out spin–orbit coupling.", "The remaining notes are on the crystal's structure and ground state.", "The ground state's moments on neptunium are the spins alone, without the orbital moments that spin–orbit coupling brings. The real moments on neptunium, and their order, may be quite different, or they may vanish.", "An order of f orbitals can distort a crystal far more here than it really does.", "With spin–orbit coupling a gap in r²SCAN+U is usually too narrow, so it needn't be nearer the real one than the gap without.", "r²SCAN+U can choose the wrong magnetic order, or give one to a crystal that really has none."], "values": {"mean_charges_e": {"Ba": 1.59, "Mg": 1.76, "Np": 2.61, "O": -1.31}, "charges_of_unlike_sites_e": {"O1": -1.26, "O2": -1.37, "O3": -1.29, "O4": -1.33, "O5": -1.26}, "mean_basin_volumes_Å3": {"Ba": 23.3, "Mg": 4.8, "Np": 14.4, "O": 14.3}}, "structure": {"cell": {"a": 10.405, "b": 6.033, "c": 7.409, "beta": 90.03}, "sites": [["Ba", "2a", 0, 0, 0], ["Ba", "4c", 0.1677, 0.5037, 0.3467], ["Mg", "2b", 0, 0.0034, 0.5], ["Np", "4c", 0.1664, 0.5008, 0.8225], ["O", "2a", 0, 0.4774, 0], ["O", "4c", 0.0827, 0.7662, 0.6728], ["O", "4c", 0.085, 0.2655, 0.6591], ["O", "4c", 0.167, 0.0138, 0.3335], ["O", "4c", 0.2486, 0.7263, 0.0113]], "relaxed_in": "r²SCAN+U (U = 1 eV on Np)", "starting_structure": "a calculated one from the Alexandria database"}, "ground_state": {"method": "r²SCAN+U", "program": "our DFT code", "energy_above_hull_meV_per_atom": 37, "magnetic_order": "antiferromagnetic"}, "notes_on_the_results": {"notes": ["The remaining notes are on the crystal's structure and ground state.", "The crystal's relaxation began in space group P-3m1 with 15 atoms in the primitive cell, and didn't keep that symmetry."]}, "run_times": {"this_property": ["Our DFT code, r²SCAN+U single point with Bader charges (30 atoms, 72 k-points, spin-polarised): 3.5 min on 16 vCPUs (Intel Xeon)."]}}